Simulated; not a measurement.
{"formula": "Nd2Co12P7", "space_group": "P-6", "property": "plasma frequency and Fermi velocity", "method": {"name": "r²SCAN", "program": "Our DFT code and BoltzTraP2 26.3.1", "known_error": "In our tests on 28 metals, its plasma frequencies missed the measured ones by 13% in the median and were mostly too high, most of all in the magnets Fe and FeSn, at 1.7 and 2.6 times the measured."}, "notes": ["BoltzTraP2 interpolated the bands from 260 irreducible k-points. The sums over the Fermi surface are at 300 K, without spin–orbit coupling. The plasma frequency is Drude's, unscreened. All electrons are taken to have one mean free path λ, which isn't calculated. Correlations that make electrons heavier are left out.", "These are the figures of the magnetic order that is given, and can change much with that order.", "The remaining notes are on the crystal's structure and ground state.", "Nd is calculated as trivalent, with its 4f electrons held in the core, so their moment and levels are left out. Its PAW file is pslibrary's, regenerated with an added f projector that was set by agreement with VASP.", "r²SCAN can give a metal moments that are too large, or that the real one lacks, and can choose the wrong order."], "structure": {"cell": {"a": 8.977, "c": 3.686}, "sites": [["Nd", "1a", 0, 0, 0], ["Nd", "1d", "1/3", "2/3", 0.5], ["Co", "3j", 0.0917, 0.3919, 0], ["Co", "3j", 0.3954, 0.2137, 0], ["Co", "3k", 0.0482, 0.762, 0.5], ["Co", "3k", 0.551, 0.1255, 0.5], ["P", "1e", "2/3", "1/3", 0], ["P", "3j", 0.0742, 0.6366, 0], ["P", "3k", 0.2683, 0.0416, 0.5]], "relaxed_in": "r²SCAN", "starting_structure": "a calculated one from the Materials Project"}, "values": {"plasma_frequency_eV": 1.53, "rms_fermi_velocity_1e5_m_per_s": 1.66, "resistivity_times_mean_free_path_1e-16_ohm_m2": 40.5, "lowest_plasma_frequency_eV": 1.34, "highest_plasma_frequency_eV": 1.85, "resistivity_times_mean_free_path_along_best_axis_1e-16_ohm_m2": 29.1, "resistivity_times_mean_free_path_along_worst_axis_1e-16_ohm_m2": 50.3, "spin_polarisation_of_current_percent": 55}, "ground_state": {"method": "r²SCAN", "program": "our DFT code", "energy_above_hull_meV_per_atom": 0, "magnetic_order_without_4f_moments": "ferromagnetic"}, "notes_on_the_results": {"notes": ["The plasma frequency is 1.34 eV in the ab plane and 1.85 along c, with a root mean square of 1.53.", "The resistivity times λ is 50.3 × 10⁻¹⁶ Ω m² in the ab plane and 29.1 along c, with a harmonic mean of 40.5.", "The mean plasma frequency is 1.35 eV for the majority spin and 0.72 eV for the minority spin, which add in squares. In these sums the two spins have 0.36 and 0.04 states per eV and atom, with root-mean-square velocities of 1.55 and 2.37 × 10⁵ m/s. With one relaxation time, the current's spin polarisation is 55%, in favour of the majority spin."]}, "run_times": {"this_property": ["Our DFT code, r²SCAN single point with band energies, 7 runs (21 atoms, 504 k-points, spin-polarised): from 52 s (bands at 42 k-points) to 2.2 min (bands at 260 k-points) on 16 vCPUs (AMD EPYC), summing to 12 min.", "BoltzTraP2, band interpolation and Boltzmann transport, 3 runs (21 atoms, 18 bands): from 5 s (260 irreducible k-points) to 9 s (120 irreducible k-points) on 4 vCPUs (AMD EPYC), summing to 22 s.", "Together these used 3.2 vCPU-hours."]}}